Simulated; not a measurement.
{"formula": "ScCu2", "space_group": "I4/mmm", "property": "relaxed structure and ground state", "method": {"name": "BEEF-vdW", "program": "VASP 6.6.1", "in_general": "The crystal is relaxed with density functional theory in VASP, a plane-wave PAW code, using BEEF-vdW, a nonlocal van der Waals functional that was trained on molecules, solids and surfaces, with spin. DFT starts from a learned potential's guess (PET-MAD or PET-OMat) where that lies near the starting structure, and from the starting structure too where the guess goes far. A few collinear magnetic orders are tried wherever a moment survives, and the relaxation keeps the starting symmetry unless such an order lowers it. All this is at 0 K, for perfectly ordered crystals, without zero-point energy, spin–orbit coupling or a Hubbard U. VASP gives the energies, forces and stresses, and our own optimiser moves the atoms and the cell, with the stress corrected for the finite cutoff."}, "structure": {"cell": {"a": 3.332, "c": 8.411}, "sites": [["Sc", "2a", 0, 0, 0], ["Cu", "4e", 0, 0, 0.3279]], "relaxed_in": "BEEF-vdW", "starting_structure": "a calculated one from the Materials Project", "before_relaxation": {"space_group": "I4/mmm", "cell": {"a": 3.276, "c": 8.326}, "sites": [["Sc", "2a", 0, 0, 0], ["Cu", "4e", 0, 0, 0.3262]]}}, "values": {"volume_Å3_per_atom": 15.57, "density_g_per_cm3": 6.12, "formation_energy_eV_per_atom": -0.272, "band_gap_eV": 0.0, "magnetic_order": "none"}, "notes_on_the_results": {"notes": ["Relaxed ScCu₂: space group I4/mmm, 3 atoms in the primitive cell, 15.57 Å³ per atom, 6.12 g/cm³", "Neighbours: Sc has 10 Cu (2 at 2.76 and 8 at 2.77 Å) and 4 Sc at 3.33 Å. Cu has 5 Cu (4 at 2.70 and 1 at 2.90 Å) and 5 Sc (1 at 2.76 and 4 at 2.77 Å).", "Formation energy: −0.272 eV per atom, from hcp Sc (space group P6_3/mmc, ferromagnetic in BEEF-vdW, unlike the real metal) and fcc Cu (space group Fm-3m).", "Magnetism: no moments. No lower state came from starting with parallel spins.", "Band gap (BEEF-vdW): none, so it is a metal. The density of states at the Fermi level, averaged over about 0.1 eV, is 0.41 per eV per atom."]}, "run_times": {"this_calculation": ["VASP, BEEF-vdW single point, 3 runs (3 atoms, light settings): from 16 s (512 k-points) to 34 s (128 k-points, spin-polarised) on 16 vCPUs (Intel Xeon), summing to 74 s.", "The learned potential PET-OMat, finite-difference Hessian to precondition DFT's relaxation, 2 runs (3 atoms): 7 to 8 s each on 4 vCPUs (Intel Xeon).", "VASP, BEEF-vdW relaxation, 2 runs (3 atoms): 71 s (400 k-points, 4 steps) and 2.0 min (2,304 k-points, 3 steps) on 16 vCPUs (Intel Xeon).", "VASP, BEEF-vdW single point with band energies (3 atoms, 972 k-points, bands at 210 k-points): 81 s on 16 vCPUs (AMD EPYC).", "Together these used 94 vCPU-minutes."]}}